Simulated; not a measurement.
{"formula": "Ag2ZnSiS4", "space_group": "Pc", "property": "barrier to an ion's migration", "of": {"ion": "Ag", "charge": 1, "mechanism": "vacancy", "path": "the easiest"}, "method": {"name": "r²SCAN in a supercell, on paths from nudged elastic bands in the learned potential PET-MAD", "program": "The DFT code, with UPET 0.3.1 and ASE 3.30 for the paths", "known_error": "For vacancies of singly charged cations in eleven crystals in our tests, plain r²SCAN missed measured barriers by 0.1 eV on average, and at worst by 0.3 eV."}, "notes": ["The barrier is the least energy, above the lowest form of one isolated vacancy, at which the hops that were found join into an endless path. The energy to make the vacancy, its binding to other defects, and zero-point motion are left out.", "The supercell has 64 atoms and repeats every 12.1 Å, with the crystal's lattice held. The vacancy is made by removing Ag⁺, against a uniform background charge, so no polaron goes with it.", "The potential's own values, the neighbours at the saddle and the size corrections come from structures that the learned potential PET-MAD relaxed and DFT didn't. The potential was trained on r²SCAN, and has no notion of charge.", "Each energy has its own size correction, for the strain between the defect and its periodic copies, which the potential finds in a cell of 256 atoms.", "An element's sites are numbered in the order in which the structure lists them.", "Fixed settings of the search for hops, unless a run says otherwise: BFGS relaxes the defect's forms to 0.015 eV/Å or for 150 steps, whichever comes first. A band starts with 5 to 9 images between its ends, and has springs of 1 eV/Å² and the improved tangent. FIRE moves it to 0.3 eV/Å or for 25 steps, and then, with its top image climbing and looser limits for the others, to 0.04 eV/Å or for 80 steps. A band that passes a resting place is split there. A top image that hasn't settled is then moved on its own, by BFGS. A hop is given up if its ends relax to other places, if over 0.12 eV/Å is left on its top image, or if an atom jumps over 2.2 Å between images. In a larger cell BFGS relaxes each form and saddle to 0.01 eV/Å or for 110 steps, with a saddle kept from moving along its band. Any band still running 120 minutes into the search is stopped, and so is any relaxation at 180 minutes.", "Fixed settings of DFT's correction of a hop: it takes up to 10 quasi-Newton steps, which start from the potential's force constants and move no atom over 0.2 Å. They end once the next is predicted to change the energy by under 0.02 eV, or 0.06 after the last that is allowed, and that change is added. A saddle whose first forces reach 0.15 eV/Å (rms) is also tested by a step off it, if any step is left.", "The remaining notes are on the crystal's structure and ground state.", "r²SCAN puts Cu's and Ag's filled d levels too high, so such a compound's gap is typically 0.6 to 1.1 eV too narrow, and can close."], "caution": "Some of these results are doubtful; see the notes after them.", "values": {"barrier_eV": 0.48, "path_crosses_the_crystal": "along b", "hops_calculated_in_DFT": [{"between": "Ag2 and Ag1", "length_Å": 3.97, "direction": "along ⟨121⟩", "saddle_above_the_lowest_form_eV": 0.48}, {"between": "Ag2 and Ag1", "length_Å": 3.86, "saddle_above_the_lowest_form_eV": 0.51}, {"between": "Ag2 and Ag1", "length_Å": 4.02, "saddle_above_the_lowest_form_eV": 0.52}], "energy_above_the_lowest_form_eV": {"Ag2": 0.0, "Ag1": 0.0}, "neighbours_of_the_moving_ion": {"at_the_limiting_saddle": "3 S at 2.47 to 2.70 Å, 2 more S at 2.96 to 3.00 Å and 2 Zn at 3.04 to 3.26 Å", "nearest_other_atom_there": "S at 3.38 Å", "nearest_S_there_had_they_not_moved": "2.32 to 2.82 Å", "nearest_S_when_it_is_on_its_lattice_site": "4 at 2.55 to 2.61 Å"}, "size_correction_in_the_barrier_eV": -0.02, "by_the_learned_potential_alone": {"barrier_eV": 0.47, "energies_along_the_limiting_hop_without_size_correction_eV": [0.0, 0.12, 0.33, 0.45, 0.49, 0.42, 0.25, 0.1, 0.01], "limiting_hop_bows_by_Å": 0.7}}, "structure": {"cell": {"a": 6.427, "b": 6.553, "c": 10.163, "beta": 128.8}, "sites": [["Ag", "2a", 0, 0.1536, 0], ["Ag", "2a", 0.234, 0.3205, 0.7475], ["Zn", "2a", 0.7418, 0.3142, 0.242], ["Si", "2a", 0.4979, 0.184, 0.4951], ["S", "2a", 0.1529, 0.1994, 0.4816], ["S", "2a", 0.4096, 0.3156, 0.2733], ["S", "2a", 0.6124, 0.1265, 0.0075], ["S", "2a", 0.8166, 0.3406, 0.7188]], "relaxed_in": "r²SCAN", "starting_structure": "a calculated one from the Materials Project"}, "ground_state": {"method": "r²SCAN", "program": "dft", "energy_above_hull_meV_per_atom": 0, "magnetic_order": "none"}, "notes_on_the_results": {"notes": ["As the potential relaxes it, without DFT, the vacancy is lowest at Ag2. It is 0.02 eV higher at Ag1.", "For the lowest vacancy, the limiting saddle, the other form and the other saddles, DFT's energy is that of a structure which the potential relaxed and DFT didn't, since DFT's forces on it were already small. The path also needs 1 other kind of hop, with a lower saddle, which this calculation left to the potential.", "On the potential's vacancy and saddle, r²SCAN found forces of 0.04 eV/Å (rms), so small that the energy to be gained by relaxing was only estimated.", "By the potential alone, on structures that it relaxed and with its size corrections, joining hops into one network in the bc plane takes no more than its own easiest path.", "Joining hops into one network in all three directions takes 0.52 eV, by a calculation that rests partly on structures which only the potential relaxed.", "In the supercell the potential has 0.47 eV for the saddle that limits its own easiest path, and on the same structures, with no atom moved, a second potential, PET-OMat, has 0.49 eV.", "The search follows a limited number of forms and hops, and can miss a lower path. Of 8 candidate hops, 5 were followed to a saddle."]}, "run_times": {"this_property": ["The learned potential PET-MAD, relaxations and nudged elastic bands for a vacancy's hops (63 atoms, at least 5 paths, minima and saddles relaxed again with 255 atoms): 2.0 min on 16 vCPUs (AMD EPYC).", "The learned potential PET-MAD, finite-difference Hessian to precondition DFT's steps, 5 runs (63 atoms): 43 to 48 s each on 4 vCPUs (AMD EPYC), summing to 3.7 min.", "r²SCAN single point, 5 runs (63 atoms, 1 k-point, charged cell): 18 to 22 s each on 4 vCPUs (AMD EPYC), summing to 1.7 min.", "Together these used 54 vCPU-minutes."]}}